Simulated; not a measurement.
{"formula": "K2ReO4", "space_group": "C2/m", "property": "electric field gradients and quadrupole couplings", "method": {"name": "r²SCAN", "program": "dft", "known_error": "In our tests on 74 crystals, none a known magnet or with a U, 83 quadrupole couplings lay typically 10% from the measured ones, but small ones can be far off, and in four salts with nearly degenerate d orbitals Fe's Mössbauer splittings were mostly 1.6 to 3 times too large."}, "notes": ["The gradients are for atoms at rest. Vzz is the tensor's principal value of largest size. A coupling is the size of eQVzz/h, for the isotope's tabulated quadrupole moment Q (Stone, IAEA, INDC(NDS)-0833, 2021). A site's number counts its element's sites in the structure's order. The gradients are calculated with harder PAW data than usual, which can change the gradients at elements other than Re by about a tenth.", "Spin–orbit coupling is left out, which can move the gradients at and beside Re. In our tests it moved some heavy elements' by next to nothing, and Bi's in Bi₂Se₃ by over half.", "The gradients are those of the magnetic state, whose order, uneven filling of the orbitals or slight distortion can give a site a gradient or an asymmetry that the structure's symmetry forbids. Where it makes a site's atoms differ, the largest is given. An NQR line leaves out the hyperfine field of that order, which would split it.", "The remaining notes are on the crystal's structure and ground state.", "r²SCAN can choose the wrong magnetic order, or give one to a crystal that really has none."], "caution": "Some of these results are doubtful; see the notes after them.", "structure": {"cell": {"a": 12.606, "b": 6.147, "c": 7.409, "beta": 117.34}, "sites": [["K", "4i", 0.0115, 0, 0.235], ["K", "4i", 0.3448, 0, 0.2523], ["Re", "4i", 0.3226, 0, 0.769], ["O", "4i", 0.1632, 0, 0.6391], ["O", "4i", 0.4209, 0, 0.6566], ["O", "8j", 0.1464, 0.2474, 0.1002]], "relaxed_in": "r²SCAN", "starting_structure": "a calculated one, made by putting other elements into a structure from the Materials Project or the Crystallography Open Database and relaxing it with the learned potential PET-OMat"}, "values": {"sites": {"K1": {"Vzz_1e21_V_per_m2": 1.57, "asymmetry": 0.31, "isotope": "39K", "quadrupole_coupling_size_MHz": 2.29, "highest_NQR_line_MHz": 1.16}, "K2": {"Vzz_1e21_V_per_m2": -2.06, "asymmetry": 0.77, "isotope": "39K", "quadrupole_coupling_size_MHz": 3.01, "highest_NQR_line_MHz": 1.65}, "Re": {"Vzz_1e21_V_per_m2": 12.1, "asymmetry": 0.82, "Vzz_axis": "at 61° to its shortest bond (to O)", "isotope": "187Re", "quadrupole_coupling_size_MHz": 566, "highest_NQR_line_MHz": 154}, "O1": {"Vzz_1e21_V_per_m2": 4.3, "asymmetry": 1.0, "isotope": "17O", "quadrupole_coupling_size_MHz": 2.66, "highest_NQR_line_MHz": 0.704}, "O2": {"Vzz_1e21_V_per_m2": -4.48, "asymmetry": 0.89, "isotope": "17O", "quadrupole_coupling_size_MHz": 2.77, "highest_NQR_line_MHz": 0.747}, "O3": {"Vzz_1e21_V_per_m2": 4.32, "asymmetry": 0.6, "isotope": "17O", "quadrupole_coupling_size_MHz": 2.67, "highest_NQR_line_MHz": 0.755}}}, "ground_state": {"method": "r²SCAN", "program": "dft", "energy_above_hull_meV_per_atom": 33, "magnetic_order": "antiferromagnetic"}, "notes_on_the_results": {"notes": ["By Löwdin's projections, Re's d orbitals hold 4.77 electrons, and dxy + dx²−y² − (dxz + dyz)/2 − dz² is −0.37, with z along the axis of Vzz. These counts move charge from anions to cations, so they compare only between sites with like neighbours, and to about 0.03 electron. A positive imbalance makes Vzz more positive, but uneven p orbitals, which aren't counted, often outweigh it.", "Where the asymmetry is near 1, Vzz's sign and axis say little.", "The remaining notes are on the crystal's structure and ground state.", "Where a spin is spread over several atoms, as here, the gap in r²SCAN was typically about half of HSE06's in our tests."]}, "run_times": {"this_property": ["r²SCAN single point with electric field gradients (28 atoms, 90 k-points, spin-polarised, 800 eV cutoff): 2.9 min on 16 vCPUs (Intel Xeon).", "r²SCAN single point (28 atoms, 90 k-points, spin-polarised): 86 s on 16 vCPUs (Intel Xeon).", "Together these used 70 vCPU-minutes."]}}